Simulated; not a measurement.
{"formula": "Tl2GeBrCl3", "space_group": "I4mm", "property": "relaxed structure and formation energy", "method": {"name": "r²SCAN+rVV10", "program": "our DFT code"}, "notes": ["A learned potential took the relaxation's first steps, and DFT finished it. No distortion of lower symmetry was looked for, except any that an order of spins or orbitals brings, so the crystal may be unstable against one.", "The values with spin–orbit coupling rest on a further run, with no atom moved. All the others leave it out. In our tests on six compounds, our DFT code and VASP differed by 0.01 eV per atom on average in the coupling's effect on the formation energy.", "The hull is built from a list of measured and predicted phases of these elements, in the same method. Most of those were relaxed by a learned potential and then loosely by DFT, which in a few left the potential's cell as it was.", "Without spin–orbit coupling, which lowers free atoms of Tl, Pb, Bi and Po, the cohesive energy is too high.", "A label such as Tl1 counts that element's sites, in the structure's order.", "Our list of phases has no other structure of this formula, so none was compared.", "Without spin–orbit coupling, the gap in r²SCAN+rVV10 of a halide of Tl or Pb is typically about 10% too narrow."], "structure": {"cell": {"a": 5.12, "c": 16.166}, "sites": [["Tl", "2a", 0, 0, 0], ["Tl", "2a", 0, 0, 0.2796], ["Ge", "2a", 0, 0, 0.6293], ["Br", "2a", 0, 0, 0.8079], ["Cl", "2a", 0, 0, 0.4719], ["Cl", "4b", 0, 0.5, 0.1338]], "relaxed_in": "r²SCAN+rVV10", "before_relaxation": {"source": "a calculated one from the Open Quantum Materials Database", "space_group": "I4mm", "cell": {"a": 5.214, "c": 16.485}, "sites": [["Tl", "2a", 0, 0, 0], ["Tl", "2a", 0, 0, 0.2835], ["Ge", "2a", 0, 0, 0.6313], ["Br", "2a", 0, 0, 0.8091], ["Cl", "2a", 0, 0, 0.476], ["Cl", "4b", 0, 0.5, 0.1356]]}}, "values": {"formation_energy_eV_per_atom": -1.003, "energy_above_hull_meV_per_atom": 55, "cohesive_energy_eV_per_atom": 3.03, "band_gap_eV": 1.49, "gap_is_direct": true, "least_direct_gap_eV": 1.49, "density_g_per_cm3": 5.23, "volume_Å3_per_atom": 30.27, "magnetic_order": "none", "formation_energy_with_spin_orbit_eV_per_atom": -0.949, "band_gap_with_spin_orbit_eV": 1.42, "least_direct_gap_with_spin_orbit_eV": 1.42, "dimensions_of_bonding": 3, "is_polar": true, "nearest_neighbours_Å": {"Ge–Cl": 2.54, "Ge–Br": 2.89, "Tl–Br": 3.1, "Tl–Cl": 3.11}, "neighbours": {"Tl1": "1 Br at 3.10 Å and 4 Cl at 3.35 Å [4 more Cl at 3.65 Å]", "Tl2": "5 Cl (1 at 3.11 and 4 at 3.48 Å)", "Ge": "5 Cl (1 at 2.54 and 4 at 2.56 Å) and 1 Br at 2.89 Å [GeCl₅Br octahedron]", "Br": "1 Ge at 2.89 Å and 1 Tl at 3.10 Å (Ge–Br–Tl 180°)", "Cl1": "1 Ge at 2.54 Å and 1 Tl at 3.11 Å (Ge–Cl–Tl 180°)", "Cl2": "2 Ge at 2.56 Å (177° apart) and 4 Tl (2 at 3.35 and 2 at 3.48 Å)"}, "lowest_mixture_of_other_formulas": [{"formula": "TlGeCl3", "space_group": "P2_1/m", "share_of_atoms": 0.714, "formation_energy_eV_per_atom": -1.101, "structure_is_from": "Alexandria"}, {"formula": "TlBr", "space_group": "Pm-3m", "share_of_atoms": 0.286, "formation_energy_eV_per_atom": -0.954, "structure_is_from": "the Materials Project"}], "energy_above_that_mixture_meV_per_atom": 55}, "notes_on_the_results": {"notes": ["Through its 1 Br and 4 Cl, Tl1 shares a face with 1 Tl, edges with 4 Ge, and corners with 8 Tl (Tl–Cl–Tl 100 to 178°) and 1 Ge. Through its 5 Cl, Tl2 shares a face with 1 Tl, edges with 4 Ge, and corners with 8 Tl (Tl–Cl–Tl 95 to 178°) and 1 Ge. Through its 1 Br and 5 Cl, Ge shares edges with 8 Tl, and corners with 2 Tl and 4 Ge (Ge–Cl–Ge 177°).", "The formation energy is relative to hcp Tl, diamond Ge, solid Br₂ and Cl₂ molecules.", "No moments survive from a start with parallel spins.", "The band gap is direct, at the zone-boundary point k = (0.5, 0.5, 0). Here k is in the reciprocal axes of the conventional cell."], "on_the_method": {"known_error": "On compounds with a large volume per atom in our tests, it missed measured formation enthalpies by 0.06 eV per atom and volumes by 1.7% on average. Its competing phases and elements may have used any of our builds. Put on one zero, their energies agreed within 0.13 meV per atom in nine of ten, but about one magnetic run in fifty ended in another state."}}, "run_times": {"relaxation_and_ground_state": ["The learned potential PET-MAD, first guess at the structure, which DFT may not use (7 atoms): 8 s on 4 vCPUs (Intel Xeon).", "Our DFT code, r²SCAN+rVV10 single point, 2 runs (7 atoms): 7 s (32 k-points) and 14 s (75 k-points, spin-polarised) on 4 vCPUs (Intel Xeon).", "Our DFT code, r²SCAN+rVV10 relaxation (7 atoms, 75 k-points, 7 steps): 21 s on 4 vCPUs (Intel Xeon).", "Our DFT code, r²SCAN+rVV10 relaxation (7 atoms, 200 k-points, 6 steps): 11 s on 16 vCPUs (Intel Xeon).", "Our DFT code, r²SCAN+rVV10 single point with band energies, 6 runs (7 atoms, 75 k-points): from 6 s (bands at 16 k-points) to 11 s (bands at 50 k-points) on 4 vCPUs, summing to 48 s.", "Our DFT code, r²SCAN+rVV10+SOC single point with band energies (7 atoms, 32 k-points, bands at 7 k-points): 14 s on 4 vCPUs (Intel Xeon).", "Together these used 10 vCPU-minutes."]}}